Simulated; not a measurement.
{"formula": "C3H6N14O2", "space_group": "P-1", "property": "relaxed structure and formation energy", "method": {"name": "r²SCAN+rVV10", "program": "dft", "known_error": "On molecular and organic crystals with hydrogen in our tests, none with a Hubbard U, it put 14 formation energies 0.1 eV per atom below their measured enthalpies, and made volumes 5% too small, on average. Its competing phases and elements may have used any of our builds. Put on one zero, their energies agreed within 0.13 meV per atom in nine of ten, but about one magnetic run in fifty ended in another state."}, "notes": ["A learned potential took the relaxation's first steps, and DFT finished it. No distortion of lower symmetry was looked for, except any that an order of spins or orbitals brings, so the crystal may be unstable against one.", "The hull is built from a list of measured and predicted phases of these elements, in the same method. Most of those were relaxed by a learned potential and then loosely by DFT, which in a few left the potential's cell as it was.", "The formation energy leaves out zero-point energy, which matters with so much hydrogen, and in our tests those of compounds rich in N–H bonds lay 0.06 to 0.19 eV per atom below their measured enthalpies.", "An organic compound can lie far above the hull and still keep, since its bonds change only over high barriers.", "The groups are judged by their atoms' distances, and leave out bonds to metals.", "A label such as C1 counts that element's sites, in the structure's order.", "The formation energy is relative to graphite, H₂ molecules, O₂ molecules and N₂ molecules.", "Our list of phases has no other structure of this formula, so none was compared.", "The gap in r²SCAN+rVV10 is typically 20 to 30% too narrow, by our tests."], "structure": {"cell": {"a": 7.453, "b": 8.441, "c": 8.401, "alpha": 85.29, "beta": 87.69, "gamma": 63.61}, "sites": [["C", "2i", -0.0084, 0.277, 0.1378], ["C", "2i", 0.3739, 0.155, 0.612], ["C", "2i", 0.4315, 0.2597, 0.4987], ["H", "2i", 0.0815, 0.7859, 0.4443], ["H", "2i", 0.0831, 0.0181, 0.1071], ["H", "2i", 0.1101, 0.4084, 0.2806], ["H", "2i", 0.2517, 0.0621, 0.21], ["H", "2i", 0.3148, 0.6573, 0.1362], ["H", "2i", 0.3612, 0.756, 0.9702], ["O", "2i", 0.0342, 0.2589, 0.5326], ["O", "2i", 0.2334, 0.835, 0.4155], ["N", "2i", 0.0004, 0.4135, 0.2023], ["N", "2i", 0.1191, 0.1096, 0.1485], ["N", "2i", 0.1615, 0.4335, 0.8419], ["N", "2i", 0.1809, 0.6464, 0.9459], ["N", "2i", 0.1897, 0.0456, 0.7427], ["N", "2i", 0.1924, 0.1567, 0.6219], ["N", "2i", 0.2527, 0.736, 0.0345], ["N", "2i", 0.2728, 0.4681, 0.929], ["N", "2i", 0.323, 0.3723, 0.3798], ["N", "2i", 0.3689, 0.9743, 0.8041], ["N", "2i", 0.3836, 0.6301, 0.6288], ["N", "2i", 0.3859, 0.7423, 0.5076], ["N", "2i", 0.4394, 0.437, 0.305], ["N", "2i", 0.4855, 0.0384, 0.7271]], "relaxed_in": "r²SCAN+rVV10", "before_relaxation": {"source": "a calculated one from the Materials Cloud three-dimensional crystals database, as copied in the data set Massive Atomic Diversity", "space_group": "P-1", "cell": {"a": 7.461, "b": 8.331, "c": 9.039, "alpha": 81.43, "beta": 88.45, "gamma": 63.53}, "sites": [["C", "2i", 0.0041, 0.2625, 0.1332], ["C", "2i", 0.3622, 0.1594, 0.6031], ["C", "2i", 0.4191, 0.265, 0.4897], ["H", "2i", 0.1048, 0.7819, 0.4518], ["H", "2i", 0.1107, 0.0011, 0.0973], ["H", "2i", 0.1199, 0.3929, 0.2717], ["H", "2i", 0.2758, 0.0449, 0.2033], ["H", "2i", 0.3203, 0.6501, 0.1234], ["H", "2i", 0.3488, 0.7759, 0.9657], ["O", "2i", 0.0241, 0.2584, 0.518], ["O", "2i", 0.2476, 0.8236, 0.4201], ["N", "2i", 0.0082, 0.3985, 0.195], ["N", "2i", 0.1409, 0.0944, 0.1404], ["N", "2i", 0.1609, 0.4467, 0.8451], ["N", "2i", 0.1761, 0.6575, 0.9432], ["N", "2i", 0.1799, 0.0467, 0.7302], ["N", "2i", 0.1796, 0.1615, 0.6109], ["N", "2i", 0.2486, 0.7412, 0.0273], ["N", "2i", 0.2736, 0.4788, 0.9271], ["N", "2i", 0.3106, 0.3773, 0.3688], ["N", "2i", 0.3597, 0.9742, 0.7938], ["N", "2i", 0.4005, 0.6175, 0.6349], ["N", "2i", 0.4004, 0.7321, 0.5144], ["N", "2i", 0.424, 0.4462, 0.2963], ["N", "2i", 0.4751, 0.0397, 0.7193]]}}, "values": {"formation_energy_eV_per_atom": 0.125, "energy_above_hull_meV_per_atom": 469, "cohesive_energy_eV_per_atom": 4.27, "band_gap_eV": 3.62, "gap_is_direct": false, "least_direct_gap_eV": 3.65, "density_g_per_cm3": 1.9, "volume_Å3_per_atom": 9.44, "magnetic_order": "none", "covalent_groups_of_non_metals_per_formula_unit": {"CH5N6": 1, "C2HN8O2": 1}, "dimensions_of_bonding": 1, "is_polar": false, "nearest_neighbours_Å": {"H–N": 1.01, "H–O": 1.09, "N–N": 1.27, "C–N": 1.3, "O–N": 1.3}, "neighbours": {"C1": "3 N (1 at 1.30, 1 at 1.34 and 1 at 1.35 Å)", "C2 and C3": "2 N at 1.33 to 1.35 Å and 1 C at 1.43 Å", "H1": "2 O at 1.09 and 1.37 Å (178° apart)", "H2": "1 N at 1.01 Å, facing 1 N at 2.27 Å (N–H···N 136°)", "H3": "1 N at 1.05 Å, facing 1 N at 1.71 Å (N–H···N 168°)", "H4": "1 N at 1.03 Å, facing 1 N at 1.84 Å (N–H···N 166°)", "H5 and H6": "1 N at 1.02 Å, facing 1 N at 2.11 to 2.24 Å (N–H···N 135 to 163°)", "O1": "1 H at 1.09 Å and 1 N at 1.33 Å", "O2": "1 N at 1.30 Å and 1 H at 1.37 Å", "N1": "1 H at 1.05 Å, 1 C at 1.34 Å and 1 N at 1.35 Å (C–N–N 110°)", "N2": "2 H at 1.01 and 1.03 Å (117° apart) and 1 C at 1.30 Å", "N3, N5, N8, N10, N11 and N13": "2 N at 1.27 to 1.37 Å (106 to 111° apart)", "N4": "1 C at 1.35 Å and 2 N at 1.37 and 1.38 Å", "N6 and N12": "1 O at 1.30 to 1.33 Å, 1 N at 1.33 to 1.34 Å and 1 C at 1.35 Å", "N7": "2 H at 1.02 Å (109° apart) and 1 N at 1.38 Å", "N9 and N14": "1 N at 1.33 Å and 1 C at 1.33 Å (N–N–C 107°)"}, "lowest_mixture_of_other_formulas": [{"formula": "N2", "space_group": "P4_2/mnm", "share_of_atoms": 0.48, "formation_energy_eV_per_atom": -0.047, "structure_is_from": "the Materials Project"}, {"formula": "NH4CH2O2N", "space_group": "Ibam", "share_of_atoms": 0.44, "formation_energy_eV_per_atom": -0.731, "structure_is_from": "the Materials Project"}, {"formula": "C", "share_of_atoms": 0.08}], "energy_above_that_mixture_meV_per_atom": 469}, "notes_on_the_results": {"notes": ["The strongest bonds, judged by their lengths, form chains and separate CH₅N₆ groups, and the shortest contact between those is H–N at 1.71 Å. Between atoms other than H it is N–N at 2.75 Å.", "No moments survive from a start with parallel spins.", "The band gap is indirect, from Γ to the zone-boundary point k = (0, 0.5, 0.5). The least direct gap lies at Γ. Here k is in the reciprocal axes of the conventional cell."]}, "run_times": {"relaxation_and_ground_state": ["The learned potential PET-MAD, first guess at the structure, which DFT may not use (50 atoms): 25 s on 4 vCPUs (Intel Xeon).", "r²SCAN+rVV10 single point (50 atoms, 3×3×3 k-mesh, spin-polarised): 21 s on 16 vCPUs (Intel Xeon).", "r²SCAN+rVV10 relaxation, 3 runs (50 atoms): from 14 s (3×3×3 k-mesh, 2 steps) to 58 s (96 k-points, 2 steps) on 16 vCPUs (Intel Xeon), summing to 2.1 min.", "r²SCAN+rVV10 single point with band energies, 2 runs (50 atoms, 3×3×3 k-mesh): 30 s (bands at 52 k-points) and 64 s (bands at 106 k-points) on 16 vCPUs (Intel Xeon).", "Together these used 65 vCPU-minutes."]}}